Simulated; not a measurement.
{"formula": "Nb3B4", "space_group": "Immm", "property": "surface energy and work function", "of": {"face": "(0 1 1)", "terminations": ["B, with B at 0.22 Å and B at 0.63 Å beneath it as cut", "Nb, with Nb at 0.59 Å and Nb at 1.19 Å beneath it as cut"]}, "method": {"name": "r²SCAN on a slab", "program": "dft", "known_error": "In our r²SCAN tests, work functions were 0.2 eV too low on average and up to 0.7 (37 faces of 16 crystals), and five elements' mean surface energies within 21% of measurement; compounds' are untested."}, "notes": ["The surface stress is rough: in our test on one face of a metal, it went from 0.8 to 1.9 N/m with the mesh and the thickness.", "The cut breaks 57.1 Nb–B (2.37 to 2.57 Å) and 22.0 Nb–Nb (2.93 to 3.30 Å) bonds per nm², for the two new faces together.", "The slab's two sides differ, so its energy and stress are their means, and any pair of numbers is in the order of the terminations.", "The slab is bare and stoichiometric. A learned potential (PET-OMat) chose its cut and starting positions, from which r²SCAN relaxed it, with its middle held. A reconstruction may have been missed, and no other thickness was tried."], "values": {"mean_surface_energy_J_per_m2": 3.7, "work_function_eV": [5.44, 4.06], "mean_tensile_surface_stress_averaged_over_directions_N_per_m": 2.5, "outer_atoms_move_out_from_slab_middle_A": [{"B": -0.24}, {"Nb": -0.09}]}, "measured": ["Measured on Nb3B4 (Immm): work function 3.89 eV (298 K)."], "structure": {"cell": {"a": 3.145, "b": 3.304, "c": 14.088}, "sites": [["Nb", "2a", 0, 0, 0], ["Nb", "4j", 0.5, 0, 0.185], ["B", "4i", 0, 0, 0.4359], ["B", "4j", 0.5, 0, 0.3675]], "relaxed_in": "r²SCAN", "starting_structure": "a calculated one from the Materials Project", "slab": {"atoms": 28, "thickness_A": 12.9, "surface_cell": {"a": 3.14, "b": 7.4, "gamma": 77.7}}}, "ground_state": {"method": "r²SCAN", "program": "dft", "energy_above_hull_meV_per_atom": 0, "magnetic_order": "none"}, "notes_on_the_results": {"notes": ["Another cut of this face gives 3.75 J/m², as the mean of its two sides.", "Another cut of this face gives 3.86 J/m²."]}, "run_times": {"this_property": ["The learned potential PET-OMat, first guess at the structure, which DFT may not use (7 atoms): 9 s on 4 vCPUs (Intel Xeon).", "The learned potential PET-OMat, screening and relaxations of candidate slabs, 3 runs (at most 112 atoms): from 42 s (1 face) to 2.0 min (14 faces) on 16 vCPUs (AMD EPYC), summing to 3.7 min.", "r²SCAN relaxation in a fixed cell, 5 runs (cell with vacuum): from 41 s (14 atoms, 132 k-points, 5 steps) to 7.7 min (56 atoms, 36 k-points, 7 steps) on 16 vCPUs (AMD EPYC), summing to 20 min.", "r²SCAN single point, 9 runs: from 12 s (14 atoms, 306 k-points, cell with vacuum) to 3.9 min (56 atoms, 72 k-points, cell with vacuum) on 16 vCPUs, summing to 9.0 min.", "Together these used 8.8 vCPU-hours.", "These runs were for 5 cuts of its faces together."]}}